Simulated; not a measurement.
{"formula": "ScOF", "space_group": "Pbca", "property": "relaxed structure and formation energy", "method": {"name": "r²SCAN", "program": "dft", "known_error": "On oxides and halides in our tests, it missed measured formation enthalpies by 0.07 eV per atom and volumes by 1% on average. Its competing phases and elements may have used any of our builds. Put on one zero, their energies agreed within 0.13 meV per atom in nine of ten, but about one magnetic run in fifty ended in another state."}, "notes": ["A learned potential took the relaxation's first steps, and DFT finished it. No distortion of lower symmetry was looked for, except any that an order of spins or orbitals brings, so the crystal may be unstable against one.", "The hull is built from a list of measured and predicted phases of these elements, in the same method. Most of those were relaxed by a learned potential and then loosely by DFT, which in a few left the potential's cell as it was.", "In our tests the cohesive energies of 22 transition metals missed by 0.4 eV per atom on average, and a compound carries its elements' errors in proportion.", "A label such as Sc1 counts that element's sites, in the structure's order.", "The formation energy is relative to hcp Sc (ferromagnetic in r²SCAN, unlike the real metal; the moments lower that metal by about 40 meV per Sc atom), O₂ molecules and F₂ molecules.", "The gap in r²SCAN is typically 20 to 30% too narrow, by our tests."], "values": {"formation_energy_eV_per_atom": -4.05, "energy_above_hull_meV_per_atom": 27, "cohesive_energy_eV_per_atom": 6.63, "band_gap_eV": 5.16, "gap_is_direct": false, "least_direct_gap_eV": 5.18, "density_g_per_cm3": 3.95, "volume_Å3_per_atom": 11.19, "magnetic_order": "none", "dimensions_of_bonding": 3, "is_polar": false, "nearest_neighbours_Å": {"Sc–O": 2.08, "Sc–F": 2.13}, "neighbours": {"Sc1": "4 O (2 at 2.10 and 2 at 2.12 Å) and 3 F (1 at 2.17, 1 at 2.19 and 1 at 2.21 Å)", "Sc2": "4 O at 2.08 to 2.17 Å and 3 F (1 at 2.13, 1 at 2.16 and 1 at 2.19 Å)", "O1": "4 Sc at 2.09 to 2.17 Å", "O2": "4 Sc at 2.08 to 2.14 Å", "F1": "3 Sc (1 at 2.16 and 2 at 2.19 Å)", "F2": "3 Sc (1 at 2.13, 1 at 2.17 and 1 at 2.21 Å)"}, "shortest_distances_of_other_pairs_Å": {"Sc–Sc": 3.2}, "lowest_mixture_of_other_formulas": [{"formula": "Sc3O2F5", "space_group": "Pnma", "share_of_atoms": 0.667, "formation_energy_eV_per_atom": -4.145, "structure_is_by_analogy": true}, {"formula": "Sc2O3", "space_group": "Ia-3", "share_of_atoms": 0.333, "formation_energy_eV_per_atom": -3.857, "structure_is_from": "the Materials Project"}], "energy_above_that_mixture_meV_per_atom": -1}, "measured": ["Measured on ScOF (P21/c): volume 11.46 Å³/atom (diffraction)."], "structure": {"cell": {"a": 5.309, "b": 10.119, "c": 10.003}, "sites": [["Sc", "8c", 0.1366, 0.0353, 0.1381], ["Sc", "8c", 0.1552, 0.236, 0.3905], ["O", "8c", 0.0911, 0.6267, 0.5062], ["O", "8c", 0.0997, 0.6532, 0.243], ["F", "8c", 0.103, 0.6192, 0.9911], ["F", "8c", 0.1409, 0.0949, 0.7635]], "relaxed_in": "r²SCAN", "before_relaxation": {"source": "a calculated one from the Open Quantum Materials Database", "space_group": "Pbca", "cell": {"a": 5.263, "b": 10.065, "c": 9.949}, "sites": [["Sc", "8c", 0.1417, 0.0341, 0.1375], ["Sc", "8c", 0.1605, 0.2361, 0.3906], ["O", "8c", 0.0873, 0.6276, 0.5064], ["O", "8c", 0.0953, 0.6524, 0.2426], ["F", "8c", 0.0956, 0.6172, 0.9883], ["F", "8c", 0.1367, 0.0967, 0.7607]]}}, "notes_on_the_results": {"notes": ["Through its 4 O and 3 F, Sc1 shares edges with 8 Sc, and corners with 2 Sc. Through its 4 O and 3 F, Sc2 shares edges with 7 Sc, and corners with 4 Sc.", "The crystal lies 27 meV per atom above another structure of this formula, one from the Materials Project in space group P2_1/c. That structure has a formation energy of −4.077 eV per atom and 11.4 Å³ per atom, and is listed with 12 atoms in its primitive cell. On its own mesh of k-points, that structure's gap is 5.1 eV in r²SCAN.", "No moments survive from a start with parallel spins.", "The band gap is indirect, from Γ to a point near k = (0, 0.39, 0). At their nearest, the two edges' k-points lie 0.24 Å⁻¹ apart. The least direct gap lies at a point near k = (0, 0.26, 0). Here k is in the reciprocal axes of the conventional cell."]}, "run_times": {"relaxation_and_ground_state": ["The learned potential PET-MAD, first guess at the structure, which DFT may not use (48 atoms): 18 s on 4 vCPUs (Intel Xeon).", "r²SCAN single point, 2 runs (48 atoms): 8 s (24 k-points, spin-polarised) and 9 s (72 k-points) on 16 vCPUs (AMD EPYC).", "r²SCAN relaxation (48 atoms, 24 k-points, 5 steps): 9 s on 16 vCPUs (AMD EPYC).", "r²SCAN single point with band energies, 3 runs (48 atoms, 24 k-points): from 9 s (bands at 16 k-points) to 17 s (bands at 55 k-points) on 16 vCPUs, summing to 41 s.", "Together these used 19 vCPU-minutes."]}}